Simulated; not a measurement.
{"formula": "LiTlMnCl6", "space_group": "P312", "property": "magnetic ordering temperature, exchange couplings and magnons", "method": {"name": "r²SCAN+U+rVV10 (U = 1.7 eV on Mn) fit to collinear orders' energies, with a classical Monte Carlo", "program": "The DFT code and UppASD 6.0.2", "known_error": "On oxides and fluorides with a U it was mostly too low, and came within a quarter of the measured ordering temperature for 7 of 9 in our first test but only 1 of 11 in a second, where it gave 0.1 to 2 times the measured one, and it was far too high for a ferromagnetic iodide."}, "notes": ["These values belong to the calculated collinear order, which may well not be the real one, and another order would have others.", "The couplings are from the energies of collinear orders, with the relaxed crystal held. 14 runs were made, in cells of up to 36 atoms. The k-meshes have 12 to 32 points.", "The model leaves out anisotropy, which can hold a collinear order against a small gain.", "The Curie–Weiss temperature is much rougher than an ordering temperature, and can have the wrong sign where couplings compete.", "A coupling's neighbours are the number of such pairs that an atom of its first site has, on average.", "With the same couplings, quantum spins S would have mean-field and Curie–Weiss temperatures (S + 1)/S times as large as these classical ones.", "With a U the couplings and magnons may still be too strong. Classical spins order too low, which can hide that in the temperature.", "The values leave out spin–orbit coupling.", "The remaining notes are on the crystal's structure and ground state.", "In our tests on five chlorides and bromides, the gap in r²SCAN with a U was up to 1.5 eV too narrow.", "r²SCAN+U+rVV10 can choose the wrong magnetic order, or give one to a crystal that really has none."], "caution": "Some of these results are doubtful; see the notes after them.", "values": {"neel_temperature_K": null, "mean_field_temperature_K": null, "curie_weiss_temperature_K": -50, "model_keeps_the_order": false, "magnon_bandwidth_meV": null, "mean_spins_with_what_they_induce_μB": {"Mn": 5.0}, "chief_couplings": [{"pair": "Mn–Mn", "distance_Å": 5.77, "neighbours": 2, "spins": "opposed", "J_meV": -1.62}, {"pair": "Mn–Mn", "distance_Å": 6.33, "neighbours": 6, "spins": "parallel", "J_meV": -0.81}, {"pair": "Mn–Mn", "distance_Å": 8.57, "neighbours": 6, "spins": "opposed", "J_meV": -0.8}]}, "structure": {"cell": {"a": 6.332, "c": 5.768}, "sites": [["Li", "1a", 0, 0, 0], ["Tl", "1d", "1/3", "2/3", 0.5], ["Mn", "1e", "2/3", "1/3", 0], ["Cl", "6l", 0.3332, 0.0104, 0.7535]], "relaxed_in": "r²SCAN+U+rVV10 (U = 1.7 eV on Mn)", "starting_structure": "a calculated one from the Alexandria database"}, "ground_state": {"method": "r²SCAN+U+rVV10", "program": "dft", "energy_above_hull_meV_per_atom": 25, "magnetic_order": "antiferromagnetic"}, "notes_on_the_results": {"notes": ["They are fitted to E = −Σ J e·e over pairs of unit vectors, so a positive J favours parallel spins. There are 4 couplings, out to 8.6 Å, which take in those of longer bonds. Of the couplings, 1 is too small to tell from none, and taken as none. The fit misses the energies by 0.06 meV per spin, where those energies span 8.8 meV per spin. One of the orders lies 0.75 meV per spin below the calculated order.", "All of one atom's couplings add up to: Mn +3.19 meV. In such a sum each counts as positive where it favours this order. In the model, parallel spins lie 8.0 meV per spin above this order, with the structure held.", "Cooled in UppASD, the model ends in a spiral or canted state, 1.7 meV per spin below this order. That gain is 52.1% of the cooled state's energy. In that state the Mn–Mn pairs at 5.77 Å that are opposed in this order have a mean cosine of −0.17, and the Mn–Mn pairs at 6.33 Å that are parallel in this order have a mean cosine of −0.50.", "In a classical Monte Carlo (UppASD) the cooled state orders at 17 K, against 25 K in mean field. Since that state isn't the collinear order that was calculated, neither of its temperatures is given as a value."]}, "run_times": {"this_property": ["r²SCAN+U+rVV10 single point, 2 runs (18 atoms, 32 k-points, spin-polarised): 32 to 35 s each on 4 vCPUs (Intel Xeon).", "r²SCAN+U+rVV10 single point, 12 runs (spin-polarised): from 10 s (18 atoms, 24 k-points) to 31 s (36 atoms, 12 k-points) on 16 vCPUs (Intel Xeon), summing to 4.0 min.", "UppASD, classical Heisenberg Monte Carlo temperature scan with the model's ground state (2 spins and 14 couplings per cell, supercells of some thousands of spins): 22 s on 16 vCPUs (AMD EPYC).", "Together these used 75 vCPU-minutes."]}}